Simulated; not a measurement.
{"series": "Ga on the As site of In₀.₅Ga₀.₅As in a stack of In₀.₅Ga₀.₅As on InP(001), by its depth at interface 1, the (001) interface of In₀.₅Ga₀.₅As under InP", "what_changes": "its depth, and with it the local bonds and strain, and the potential of any built-in field, which in a glass is an accident of this small cell", "about": "These values are gathered from the members' own records, and the series may have further members that aren't given here. A pair of members is compared in the methods that have both. The methods disagree on it if two put it in opposite orders, each by more than any stated margin, and it's otherwise too close to tell if one is within that margin. Signs are counted likewise. A percentage is null where the mean size is within the margin. Agreement between methods doesn't show that they're right.", "quantities": [{"quantity": "the level 0/−1, in eV over the valence edge of In₀.₅Ga₀.₅As", "methods_and_checks": ["Plane-wave PAW DFT, with waves that fade out about a cutoff of 510 eV and end at 561, the one k-point (¼, ¼, ¼) and 0.01 eV of Gaussian smearing. The meta-GGA r²SCAN and the screened hybrid HSE06 each relaxed all the atoms, at a fixed lattice. Each cell is a periodic stack of 200 to 350 atoms or so, and a charge's images are corrected for in a model of layered dielectrics. Each charge has the lowest form that a search found near that site with the charge kept at the defect. Where a level lies outside the stack's gap, one of its charges is only metastable, and may lie several eV over a form that gives its carrier to the bands. A layer's band edges are calculated apart, in the same functional on a k-mesh, and lined up by the potential at its inner atoms. They are the bulk material's, and lack a thin layer's confinement, though a monolayer's are those of the lone sheet. A crystal's have r²SCAN's shift from spin–orbit coupling, which nothing else has, and a glass's lie in the tails of its bands. Against 10 measured levels of dangling bonds at Si and SiC under SiO₂, HSE06 was 0.58 eV off on average (28% of the gap). That failed our check, as it did no better between like cases than predicting no change. On Si its +1/0 levels were on average 0.31 eV too low (28%), and its 0/−1 levels 0.13 eV too high (12%). On SiC those of a C adatom over a second-layer C, which may not be the measured centre, were 2.01 eV too high (62%). Against 46 measured levels of main-group defects in bulk crystals, placed in the middle of such stacks' channels, HSE06 gave a value for 43, and was 0.13 eV off on average (7% of the gap). That missed our marks, but beat predicting no change between like cases. Against 24 measured levels of transition metals placed likewise, HSE06 was 0.18 eV off on average (13% of the gap). That passed our check. Against 7 measured valence offsets of heterojunctions, HSE06 was 0.12 eV off on average (23% of their size). That missed our marks, but beat predicting no change between like cases. HSE06's isotropic hyperfine couplings were a median of 22% from 9 measured ones. That missed our marks, but beat predicting no change between like cases."], "members": [{"member": "9.6 Å into the In₀.₅Ga₀.₅As from interface 2, the (001) interface of InP under In₀.₅Ga₀.₅As (at As56, which was bonded to two Ga and two In)", "HSE06": 0.46, "HISS": 0.55, "TASK": 0.35, "r²SCAN": 0.24}, {"member": "6.7 Å into the In₀.₅Ga₀.₅As from interface 1, the (001) interface of In₀.₅Ga₀.₅As under InP (at As68, which was bonded to two Ga and two In)", "HSE06": 0.45, "HISS": 0.54, "TASK": 0.34, "r²SCAN": 0.23}, {"member": "3.8 Å into the In₀.₅Ga₀.₅As from interface 1, the (001) interface of In₀.₅Ga₀.₅As under InP (at As88, which was bonded to two Ga and two In)", "HSE06": 0.44, "HISS": 0.53, "TASK": 0.32, "r²SCAN": 0.21}, {"member": "1.0 Å into the In₀.₅Ga₀.₅As from interface 1, the (001) interface of In₀.₅Ga₀.₅As under InP (at As100, which was bonded to three In and one Ga)", "note": "A cell of twice the area moves HSE06's energy of charge +2 by +0.19 eV, +1 by +0.20 eV and 0 by +0.26 eV, so the values aren't converged to better than that.", "HSE06": 0.47, "HISS": 0.56, "TASK": 0.32, "r²SCAN": 0.25}], "agreement": {"margin": 0.05, "HISS against HSE06": {"on_each_member's_sign": {"agree": 4, "disagree": 0}, "on_each_pair's_order": {"agree": 0, "disagree": 0, "too_close_to_tell": 6}, "mean_difference": 0.09, "mean_absolute_difference_as_percent_of_the_mean_size": 19.8, "mean_absolute_difference_in_changes_between_members_as_percent_of_their_mean_size": null}, "TASK against HSE06": {"on_each_member's_sign": {"agree": 4, "disagree": 0}, "on_each_pair's_order": {"agree": 0, "disagree": 0, "too_close_to_tell": 6}, "mean_difference": -0.122, "mean_absolute_difference_as_percent_of_the_mean_size": 26.9, "mean_absolute_difference_in_changes_between_members_as_percent_of_their_mean_size": null}, "r²SCAN against HSE06": {"on_each_member's_sign": {"agree": 4, "disagree": 0}, "on_each_pair's_order": {"agree": 0, "disagree": 0, "too_close_to_tell": 6}, "mean_difference": -0.223, "mean_absolute_difference_as_percent_of_the_mean_size": 48.9, "mean_absolute_difference_in_changes_between_members_as_percent_of_their_mean_size": null}}}, {"quantity": "the level −1/−2, in eV over the valence edge of In₀.₅Ga₀.₅As", "methods_and_checks": ["Plane-wave PAW DFT, with waves that fade out about a cutoff of 510 eV and end at 561, the one k-point (¼, ¼, ¼) and 0.01 eV of Gaussian smearing. The meta-GGA r²SCAN and the screened hybrid HSE06 each relaxed all the atoms, at a fixed lattice. Each cell is a periodic stack of 200 to 350 atoms or so, and a charge's images are corrected for in a model of layered dielectrics. Each charge has the lowest form that a search found near that site with the charge kept at the defect. Where a level lies outside the stack's gap, one of its charges is only metastable, and may lie several eV over a form that gives its carrier to the bands. A layer's band edges are calculated apart, in the same functional on a k-mesh, and lined up by the potential at its inner atoms. They are the bulk material's, and lack a thin layer's confinement, though a monolayer's are those of the lone sheet. A crystal's have r²SCAN's shift from spin–orbit coupling, which nothing else has, and a glass's lie in the tails of its bands. Against 10 measured levels of dangling bonds at Si and SiC under SiO₂, HSE06 was 0.58 eV off on average (28% of the gap). That failed our check, as it did no better between like cases than predicting no change. On Si its +1/0 levels were on average 0.31 eV too low (28%), and its 0/−1 levels 0.13 eV too high (12%). On SiC those of a C adatom over a second-layer C, which may not be the measured centre, were 2.01 eV too high (62%). Against 46 measured levels of main-group defects in bulk crystals, placed in the middle of such stacks' channels, HSE06 gave a value for 43, and was 0.13 eV off on average (7% of the gap). That missed our marks, but beat predicting no change between like cases. Against 24 measured levels of transition metals placed likewise, HSE06 was 0.18 eV off on average (13% of the gap). That passed our check. Against 7 measured valence offsets of heterojunctions, HSE06 was 0.12 eV off on average (23% of their size). That missed our marks, but beat predicting no change between like cases. HSE06's isotropic hyperfine couplings were a median of 22% from 9 measured ones. That missed our marks, but beat predicting no change between like cases."], "members": [{"member": "9.6 Å into the In₀.₅Ga₀.₅As from interface 2, the (001) interface of InP under In₀.₅Ga₀.₅As (at As56, which was bonded to two Ga and two In)", "HSE06": 0.77, "HISS": 0.93, "TASK": 0.75, "r²SCAN": 0.57}, {"member": "6.7 Å into the In₀.₅Ga₀.₅As from interface 1, the (001) interface of In₀.₅Ga₀.₅As under InP (at As68, which was bonded to two Ga and two In)", "HSE06": 0.76, "HISS": 0.92, "TASK": 0.74, "r²SCAN": 0.56}, {"member": "3.8 Å into the In₀.₅Ga₀.₅As from interface 1, the (001) interface of In₀.₅Ga₀.₅As under InP (at As88, which was bonded to two Ga and two In)", "HSE06": 0.75, "HISS": 0.91, "TASK": 0.72, "r²SCAN": 0.55}, {"member": "1.0 Å into the In₀.₅Ga₀.₅As from interface 1, the (001) interface of In₀.₅Ga₀.₅As under InP (at As100, which was bonded to three In and one Ga)", "note": "A cell of twice the area moves HSE06's energy of charge +2 by +0.19 eV, +1 by +0.20 eV and 0 by +0.26 eV, so the values aren't converged to better than that.", "HSE06": 0.86, "HISS": 1.02, "TASK": 0.79, "r²SCAN": 0.67}], "agreement": {"margin": 0.05, "HISS against HSE06": {"on_each_member's_sign": {"agree": 4, "disagree": 0}, "on_each_pair's_order": {"agree": 3, "disagree": 0, "too_close_to_tell": 3}, "mean_difference": 0.16, "mean_absolute_difference_as_percent_of_the_mean_size": 20.4, "mean_absolute_difference_in_changes_between_members_as_percent_of_their_mean_size": 0.0}, "TASK against HSE06": {"on_each_member's_sign": {"agree": 4, "disagree": 0}, "on_each_pair's_order": {"agree": 1, "disagree": 0, "too_close_to_tell": 5}, "mean_difference": -0.035, "mean_absolute_difference_as_percent_of_the_mean_size": 4.5, "mean_absolute_difference_in_changes_between_members_as_percent_of_their_mean_size": 47.1}, "r²SCAN against HSE06": {"on_each_member's_sign": {"agree": 4, "disagree": 0}, "on_each_pair's_order": {"agree": 3, "disagree": 0, "too_close_to_tell": 3}, "mean_difference": -0.197, "mean_absolute_difference_as_percent_of_the_mean_size": 25.2, "mean_absolute_difference_in_changes_between_members_as_percent_of_their_mean_size": 8.8}}}, {"quantity": "the formation energy of charge 0, in eV, with atoms exchanged with their elements", "methods_and_checks": ["Plane-wave PAW DFT, with waves that fade out about a cutoff of 510 eV and end at 561, the one k-point (¼, ¼, ¼) and 0.01 eV of Gaussian smearing. The meta-GGA r²SCAN and the screened hybrid HSE06 each relaxed all the atoms, at a fixed lattice. Each cell is a periodic stack of 200 to 350 atoms or so, and a charge's images are corrected for in a model of layered dielectrics. Each charge has the lowest form that a search found near that site with the charge kept at the defect. Where a level lies outside the stack's gap, one of its charges is only metastable, and may lie several eV over a form that gives its carrier to the bands. A layer's band edges are calculated apart, in the same functional on a k-mesh, and lined up by the potential at its inner atoms. They are the bulk material's, and lack a thin layer's confinement, though a monolayer's are those of the lone sheet. A crystal's have r²SCAN's shift from spin–orbit coupling, which nothing else has, and a glass's lie in the tails of its bands. Against 10 measured levels of dangling bonds at Si and SiC under SiO₂, HSE06 was 0.58 eV off on average (28% of the gap). That failed our check, as it did no better between like cases than predicting no change. On Si its +1/0 levels were on average 0.31 eV too low (28%), and its 0/−1 levels 0.13 eV too high (12%). On SiC those of a C adatom over a second-layer C, which may not be the measured centre, were 2.01 eV too high (62%). Against 46 measured levels of main-group defects in bulk crystals, placed in the middle of such stacks' channels, HSE06 gave a value for 43, and was 0.13 eV off on average (7% of the gap). That missed our marks, but beat predicting no change between like cases. Against 24 measured levels of transition metals placed likewise, HSE06 was 0.18 eV off on average (13% of the gap). That passed our check. Against 7 measured valence offsets of heterojunctions, HSE06 was 0.12 eV off on average (23% of their size). That missed our marks, but beat predicting no change between like cases. HSE06's isotropic hyperfine couplings were a median of 22% from 9 measured ones. That missed our marks, but beat predicting no change between like cases."], "members": [{"member": "9.6 Å into the In₀.₅Ga₀.₅As from interface 2, the (001) interface of InP under In₀.₅Ga₀.₅As (at As56, which was bonded to two Ga and two In)", "HSE06": 2.2, "HISS": 2.42, "r²SCAN": 2.06}, {"member": "6.7 Å into the In₀.₅Ga₀.₅As from interface 1, the (001) interface of In₀.₅Ga₀.₅As under InP (at As68, which was bonded to two Ga and two In)", "HSE06": 2.23, "HISS": 2.44, "r²SCAN": 2.08}, {"member": "3.8 Å into the In₀.₅Ga₀.₅As from interface 1, the (001) interface of In₀.₅Ga₀.₅As under InP (at As88, which was bonded to two Ga and two In)", "HSE06": 2.25, "HISS": 2.46, "r²SCAN": 2.1}, {"member": "1.0 Å into the In₀.₅Ga₀.₅As from interface 1, the (001) interface of In₀.₅Ga₀.₅As under InP (at As100, which was bonded to three In and one Ga)", "note": "A cell of twice the area moves HSE06's energy of charge +2 by +0.19 eV, +1 by +0.20 eV and 0 by +0.26 eV, so the values aren't converged to better than that.", "HSE06": 2.17, "HISS": 2.4, "r²SCAN": 2.04}], "agreement": {"margin": 0.05, "all methods": {"on_each_member's_sign": {"agree": 4, "disagree": 0}, "on_each_pair's_order": {"agree": 1, "disagree": 0, "too_close_to_tell": 5}}, "HISS against HSE06": {"on_each_member's_sign": {"agree": 4, "disagree": 0}, "on_each_pair's_order": {"agree": 1, "disagree": 0, "too_close_to_tell": 5}, "mean_difference": 0.217, "mean_absolute_difference_as_percent_of_the_mean_size": 9.8, "mean_absolute_difference_in_changes_between_members_as_percent_of_their_mean_size": null}, "r²SCAN against HSE06": {"on_each_member's_sign": {"agree": 4, "disagree": 0}, "on_each_pair's_order": {"agree": 1, "disagree": 0, "too_close_to_tell": 5}, "mean_difference": -0.142, "mean_absolute_difference_as_percent_of_the_mean_size": 6.4, "mean_absolute_difference_in_changes_between_members_as_percent_of_their_mean_size": null}}}, {"quantity": "the formation energy of charge −1, in eV, with atoms exchanged with their elements and the Fermi level at the valence edge of In₀.₅Ga₀.₅As", "methods_and_checks": ["Plane-wave PAW DFT, with waves that fade out about a cutoff of 510 eV and end at 561, the one k-point (¼, ¼, ¼) and 0.01 eV of Gaussian smearing. The meta-GGA r²SCAN and the screened hybrid HSE06 each relaxed all the atoms, at a fixed lattice. Each cell is a periodic stack of 200 to 350 atoms or so, and a charge's images are corrected for in a model of layered dielectrics. Each charge has the lowest form that a search found near that site with the charge kept at the defect. Where a level lies outside the stack's gap, one of its charges is only metastable, and may lie several eV over a form that gives its carrier to the bands. A layer's band edges are calculated apart, in the same functional on a k-mesh, and lined up by the potential at its inner atoms. They are the bulk material's, and lack a thin layer's confinement, though a monolayer's are those of the lone sheet. A crystal's have r²SCAN's shift from spin–orbit coupling, which nothing else has, and a glass's lie in the tails of its bands. Against 10 measured levels of dangling bonds at Si and SiC under SiO₂, HSE06 was 0.58 eV off on average (28% of the gap). That failed our check, as it did no better between like cases than predicting no change. On Si its +1/0 levels were on average 0.31 eV too low (28%), and its 0/−1 levels 0.13 eV too high (12%). On SiC those of a C adatom over a second-layer C, which may not be the measured centre, were 2.01 eV too high (62%). Against 46 measured levels of main-group defects in bulk crystals, placed in the middle of such stacks' channels, HSE06 gave a value for 43, and was 0.13 eV off on average (7% of the gap). That missed our marks, but beat predicting no change between like cases. Against 24 measured levels of transition metals placed likewise, HSE06 was 0.18 eV off on average (13% of the gap). That passed our check. Against 7 measured valence offsets of heterojunctions, HSE06 was 0.12 eV off on average (23% of their size). That missed our marks, but beat predicting no change between like cases. HSE06's isotropic hyperfine couplings were a median of 22% from 9 measured ones. That missed our marks, but beat predicting no change between like cases."], "members": [{"member": "9.6 Å into the In₀.₅Ga₀.₅As from interface 2, the (001) interface of InP under In₀.₅Ga₀.₅As (at As56, which was bonded to two Ga and two In)", "HSE06": 2.67, "HISS": 2.97, "r²SCAN": 2.3}, {"member": "6.7 Å into the In₀.₅Ga₀.₅As from interface 1, the (001) interface of In₀.₅Ga₀.₅As under InP (at As68, which was bonded to two Ga and two In)", "HSE06": 2.68, "HISS": 2.98, "r²SCAN": 2.31}, {"member": "3.8 Å into the In₀.₅Ga₀.₅As from interface 1, the (001) interface of In₀.₅Ga₀.₅As under InP (at As88, which was bonded to two Ga and two In)", "HSE06": 2.69, "HISS": 2.99, "r²SCAN": 2.32}, {"member": "1.0 Å into the In₀.₅Ga₀.₅As from interface 1, the (001) interface of In₀.₅Ga₀.₅As under InP (at As100, which was bonded to three In and one Ga)", "note": "A cell of twice the area moves HSE06's energy of charge +2 by +0.19 eV, +1 by +0.20 eV and 0 by +0.26 eV, so the values aren't converged to better than that.", "HSE06": 2.65, "HISS": 2.97, "r²SCAN": 2.28}], "agreement": {"margin": 0.05, "all methods": {"on_each_member's_sign": {"agree": 4, "disagree": 0}, "on_each_pair's_order": {"agree": 0, "disagree": 0, "too_close_to_tell": 6}}, "HISS against HSE06": {"on_each_member's_sign": {"agree": 4, "disagree": 0}, "on_each_pair's_order": {"agree": 0, "disagree": 0, "too_close_to_tell": 6}, "mean_difference": 0.305, "mean_absolute_difference_as_percent_of_the_mean_size": 11.4, "mean_absolute_difference_in_changes_between_members_as_percent_of_their_mean_size": null}, "r²SCAN against HSE06": {"on_each_member's_sign": {"agree": 4, "disagree": 0}, "on_each_pair's_order": {"agree": 0, "disagree": 0, "too_close_to_tell": 6}, "mean_difference": -0.37, "mean_absolute_difference_as_percent_of_the_mean_size": 13.8, "mean_absolute_difference_in_changes_between_members_as_percent_of_their_mean_size": null}}}, {"quantity": "the formation energy of charge −2, in eV, with atoms exchanged with their elements and the Fermi level at the valence edge of In₀.₅Ga₀.₅As", "methods_and_checks": ["Plane-wave PAW DFT, with waves that fade out about a cutoff of 510 eV and end at 561, the one k-point (¼, ¼, ¼) and 0.01 eV of Gaussian smearing. The meta-GGA r²SCAN and the screened hybrid HSE06 each relaxed all the atoms, at a fixed lattice. Each cell is a periodic stack of 200 to 350 atoms or so, and a charge's images are corrected for in a model of layered dielectrics. Each charge has the lowest form that a search found near that site with the charge kept at the defect. Where a level lies outside the stack's gap, one of its charges is only metastable, and may lie several eV over a form that gives its carrier to the bands. A layer's band edges are calculated apart, in the same functional on a k-mesh, and lined up by the potential at its inner atoms. They are the bulk material's, and lack a thin layer's confinement, though a monolayer's are those of the lone sheet. A crystal's have r²SCAN's shift from spin–orbit coupling, which nothing else has, and a glass's lie in the tails of its bands. Against 10 measured levels of dangling bonds at Si and SiC under SiO₂, HSE06 was 0.58 eV off on average (28% of the gap). That failed our check, as it did no better between like cases than predicting no change. On Si its +1/0 levels were on average 0.31 eV too low (28%), and its 0/−1 levels 0.13 eV too high (12%). On SiC those of a C adatom over a second-layer C, which may not be the measured centre, were 2.01 eV too high (62%). Against 46 measured levels of main-group defects in bulk crystals, placed in the middle of such stacks' channels, HSE06 gave a value for 43, and was 0.13 eV off on average (7% of the gap). That missed our marks, but beat predicting no change between like cases. Against 24 measured levels of transition metals placed likewise, HSE06 was 0.18 eV off on average (13% of the gap). That passed our check. Against 7 measured valence offsets of heterojunctions, HSE06 was 0.12 eV off on average (23% of their size). That missed our marks, but beat predicting no change between like cases. HSE06's isotropic hyperfine couplings were a median of 22% from 9 measured ones. That missed our marks, but beat predicting no change between like cases."], "members": [{"member": "9.6 Å into the In₀.₅Ga₀.₅As from interface 2, the (001) interface of InP under In₀.₅Ga₀.₅As (at As56, which was bonded to two Ga and two In)", "HSE06": 3.44, "HISS": 3.9, "r²SCAN": 2.87}, {"member": "6.7 Å into the In₀.₅Ga₀.₅As from interface 1, the (001) interface of In₀.₅Ga₀.₅As under InP (at As68, which was bonded to two Ga and two In)", "HSE06": 3.44, "HISS": 3.9, "r²SCAN": 2.88}, {"member": "3.8 Å into the In₀.₅Ga₀.₅As from interface 1, the (001) interface of In₀.₅Ga₀.₅As under InP (at As88, which was bonded to two Ga and two In)", "HSE06": 3.44, "HISS": 3.9, "r²SCAN": 2.87}, {"member": "1.0 Å into the In₀.₅Ga₀.₅As from interface 1, the (001) interface of In₀.₅Ga₀.₅As under InP (at As100, which was bonded to three In and one Ga)", "note": "A cell of twice the area moves HSE06's energy of charge +2 by +0.19 eV, +1 by +0.20 eV and 0 by +0.26 eV, so the values aren't converged to better than that.", "HSE06": 3.51, "HISS": 3.98, "r²SCAN": 2.95}], "agreement": {"margin": 0.05, "all methods": {"on_each_member's_sign": {"agree": 4, "disagree": 0}, "on_each_pair's_order": {"agree": 3, "disagree": 0, "too_close_to_tell": 3}}, "HISS against HSE06": {"on_each_member's_sign": {"agree": 4, "disagree": 0}, "on_each_pair's_order": {"agree": 3, "disagree": 0, "too_close_to_tell": 3}, "mean_difference": 0.463, "mean_absolute_difference_as_percent_of_the_mean_size": 13.4, "mean_absolute_difference_in_changes_between_members_as_percent_of_their_mean_size": null}, "r²SCAN against HSE06": {"on_each_member's_sign": {"agree": 4, "disagree": 0}, "on_each_pair's_order": {"agree": 3, "disagree": 0, "too_close_to_tell": 3}, "mean_difference": -0.565, "mean_absolute_difference_as_percent_of_the_mean_size": 16.3, "mean_absolute_difference_in_changes_between_members_as_percent_of_their_mean_size": null}}}, {"quantity": "the level +2/+1, in eV over the valence edge of In₀.₅Ga₀.₅As", "methods_and_checks": ["Plane-wave PAW DFT, with waves that fade out about a cutoff of 510 eV and end at 561, the one k-point (¼, ¼, ¼) and 0.01 eV of Gaussian smearing. The meta-GGA r²SCAN and the screened hybrid HSE06 each relaxed all the atoms, at a fixed lattice. Each cell is a periodic stack of 200 to 350 atoms or so, and a charge's images are corrected for in a model of layered dielectrics. Each charge has the lowest form that a search found near that site with the charge kept at the defect. Where a level lies outside the stack's gap, one of its charges is only metastable, and may lie several eV over a form that gives its carrier to the bands. A layer's band edges are calculated apart, in the same functional on a k-mesh, and lined up by the potential at its inner atoms. They are the bulk material's, and lack a thin layer's confinement, though a monolayer's are those of the lone sheet. A crystal's have r²SCAN's shift from spin–orbit coupling, which nothing else has, and a glass's lie in the tails of its bands. Against 10 measured levels of dangling bonds at Si and SiC under SiO₂, HSE06 was 0.58 eV off on average (28% of the gap). That failed our check, as it did no better between like cases than predicting no change. On Si its +1/0 levels were on average 0.31 eV too low (28%), and its 0/−1 levels 0.13 eV too high (12%). On SiC those of a C adatom over a second-layer C, which may not be the measured centre, were 2.01 eV too high (62%). Against 46 measured levels of main-group defects in bulk crystals, placed in the middle of such stacks' channels, HSE06 gave a value for 43, and was 0.13 eV off on average (7% of the gap). That missed our marks, but beat predicting no change between like cases. Against 24 measured levels of transition metals placed likewise, HSE06 was 0.18 eV off on average (13% of the gap). That passed our check. Against 7 measured valence offsets of heterojunctions, HSE06 was 0.12 eV off on average (23% of their size). That missed our marks, but beat predicting no change between like cases. HSE06's isotropic hyperfine couplings were a median of 22% from 9 measured ones. That missed our marks, but beat predicting no change between like cases."], "members": [{"member": "3.8 Å into the In₀.₅Ga₀.₅As from interface 1, the (001) interface of In₀.₅Ga₀.₅As under InP (at As88, which was bonded to two Ga and two In)", "HSE06": -0.28, "HISS": -0.25, "TASK": -0.44}, {"member": "1.0 Å into the In₀.₅Ga₀.₅As from interface 1, the (001) interface of In₀.₅Ga₀.₅As under InP (at As100, which was bonded to three In and one Ga)", "note": "A cell of twice the area moves HSE06's energy of charge +2 by +0.19 eV, +1 by +0.20 eV and 0 by +0.26 eV, so the values aren't converged to better than that.", "HSE06": -0.3, "HISS": -0.29, "TASK": -0.45}], "agreement": {"margin": 0.05, "HISS against HSE06": {"on_each_member's_sign": {"agree": 2, "disagree": 0}, "on_each_pair's_order": {"agree": 0, "disagree": 0, "too_close_to_tell": 1}, "mean_difference": 0.02, "mean_absolute_difference_as_percent_of_the_mean_size": 6.9, "mean_absolute_difference_in_changes_between_members_as_percent_of_their_mean_size": null}, "TASK against HSE06": {"on_each_member's_sign": {"agree": 2, "disagree": 0}, "on_each_pair's_order": {"agree": 0, "disagree": 0, "too_close_to_tell": 1}, "mean_difference": -0.155, "mean_absolute_difference_as_percent_of_the_mean_size": 53.4, "mean_absolute_difference_in_changes_between_members_as_percent_of_their_mean_size": null}}}, {"quantity": "the level +1/0, in eV over the valence edge of In₀.₅Ga₀.₅As", "methods_and_checks": ["Plane-wave PAW DFT, with waves that fade out about a cutoff of 510 eV and end at 561, the one k-point (¼, ¼, ¼) and 0.01 eV of Gaussian smearing. The meta-GGA r²SCAN and the screened hybrid HSE06 each relaxed all the atoms, at a fixed lattice. Each cell is a periodic stack of 200 to 350 atoms or so, and a charge's images are corrected for in a model of layered dielectrics. Each charge has the lowest form that a search found near that site with the charge kept at the defect. Where a level lies outside the stack's gap, one of its charges is only metastable, and may lie several eV over a form that gives its carrier to the bands. A layer's band edges are calculated apart, in the same functional on a k-mesh, and lined up by the potential at its inner atoms. They are the bulk material's, and lack a thin layer's confinement, though a monolayer's are those of the lone sheet. A crystal's have r²SCAN's shift from spin–orbit coupling, which nothing else has, and a glass's lie in the tails of its bands. Against 10 measured levels of dangling bonds at Si and SiC under SiO₂, HSE06 was 0.58 eV off on average (28% of the gap). That failed our check, as it did no better between like cases than predicting no change. On Si its +1/0 levels were on average 0.31 eV too low (28%), and its 0/−1 levels 0.13 eV too high (12%). On SiC those of a C adatom over a second-layer C, which may not be the measured centre, were 2.01 eV too high (62%). Against 46 measured levels of main-group defects in bulk crystals, placed in the middle of such stacks' channels, HSE06 gave a value for 43, and was 0.13 eV off on average (7% of the gap). That missed our marks, but beat predicting no change between like cases. Against 24 measured levels of transition metals placed likewise, HSE06 was 0.18 eV off on average (13% of the gap). That passed our check. Against 7 measured valence offsets of heterojunctions, HSE06 was 0.12 eV off on average (23% of their size). That missed our marks, but beat predicting no change between like cases. HSE06's isotropic hyperfine couplings were a median of 22% from 9 measured ones. That missed our marks, but beat predicting no change between like cases."], "members": [{"member": "3.8 Å into the In₀.₅Ga₀.₅As from interface 1, the (001) interface of In₀.₅Ga₀.₅As under InP (at As88, which was bonded to two Ga and two In)", "HSE06": -0.04, "HISS": 0.06, "TASK": -0.19, "r²SCAN": -0.17}, {"member": "1.0 Å into the In₀.₅Ga₀.₅As from interface 1, the (001) interface of In₀.₅Ga₀.₅As under InP (at As100, which was bonded to three In and one Ga)", "note": "A cell of twice the area moves HSE06's energy of charge +2 by +0.19 eV, +1 by +0.20 eV and 0 by +0.26 eV, so the values aren't converged to better than that.", "HSE06": -0.09, "HISS": -0.01, "TASK": -0.21, "r²SCAN": -0.21}], "agreement": {"margin": 0.05, "HISS against HSE06": {"on_each_member's_sign": {"agree": 0, "disagree": 0, "too_close_to_tell": 2}, "on_each_pair's_order": {"agree": 0, "disagree": 0, "too_close_to_tell": 1}, "mean_difference": 0.09, "mean_absolute_difference_as_percent_of_the_mean_size": 138.5, "mean_absolute_difference_in_changes_between_members_as_percent_of_their_mean_size": null}, "TASK against HSE06": {"on_each_member's_sign": {"agree": 1, "disagree": 0, "too_close_to_tell": 1}, "on_each_pair's_order": {"agree": 0, "disagree": 0, "too_close_to_tell": 1}, "mean_difference": -0.135, "mean_absolute_difference_as_percent_of_the_mean_size": 207.7, "mean_absolute_difference_in_changes_between_members_as_percent_of_their_mean_size": null}, "r²SCAN against HSE06": {"on_each_member's_sign": {"agree": 1, "disagree": 0, "too_close_to_tell": 1}, "on_each_pair's_order": {"agree": 0, "disagree": 0, "too_close_to_tell": 1}, "mean_difference": -0.125, "mean_absolute_difference_as_percent_of_the_mean_size": 192.3, "mean_absolute_difference_in_changes_between_members_as_percent_of_their_mean_size": null}}}, {"quantity": "the formation energy of charge +2, in eV, with atoms exchanged with their elements and the Fermi level at the valence edge of In₀.₅Ga₀.₅As", "methods_and_checks": ["Plane-wave PAW DFT, with waves that fade out about a cutoff of 510 eV and end at 561, the one k-point (¼, ¼, ¼) and 0.01 eV of Gaussian smearing. The meta-GGA r²SCAN and the screened hybrid HSE06 each relaxed all the atoms, at a fixed lattice. Each cell is a periodic stack of 200 to 350 atoms or so, and a charge's images are corrected for in a model of layered dielectrics. Each charge has the lowest form that a search found near that site with the charge kept at the defect. Where a level lies outside the stack's gap, one of its charges is only metastable, and may lie several eV over a form that gives its carrier to the bands. A layer's band edges are calculated apart, in the same functional on a k-mesh, and lined up by the potential at its inner atoms. They are the bulk material's, and lack a thin layer's confinement, though a monolayer's are those of the lone sheet. A crystal's have r²SCAN's shift from spin–orbit coupling, which nothing else has, and a glass's lie in the tails of its bands. Against 10 measured levels of dangling bonds at Si and SiC under SiO₂, HSE06 was 0.58 eV off on average (28% of the gap). That failed our check, as it did no better between like cases than predicting no change. On Si its +1/0 levels were on average 0.31 eV too low (28%), and its 0/−1 levels 0.13 eV too high (12%). On SiC those of a C adatom over a second-layer C, which may not be the measured centre, were 2.01 eV too high (62%). Against 46 measured levels of main-group defects in bulk crystals, placed in the middle of such stacks' channels, HSE06 gave a value for 43, and was 0.13 eV off on average (7% of the gap). That missed our marks, but beat predicting no change between like cases. Against 24 measured levels of transition metals placed likewise, HSE06 was 0.18 eV off on average (13% of the gap). That passed our check. Against 7 measured valence offsets of heterojunctions, HSE06 was 0.12 eV off on average (23% of their size). That missed our marks, but beat predicting no change between like cases. HSE06's isotropic hyperfine couplings were a median of 22% from 9 measured ones. That missed our marks, but beat predicting no change between like cases."], "members": [{"member": "3.8 Å into the In₀.₅Ga₀.₅As from interface 1, the (001) interface of In₀.₅Ga₀.₅As under InP (at As88, which was bonded to two Ga and two In)", "HSE06": 2.57, "HISS": 2.65}, {"member": "1.0 Å into the In₀.₅Ga₀.₅As from interface 1, the (001) interface of In₀.₅Ga₀.₅As under InP (at As100, which was bonded to three In and one Ga)", "note": "A cell of twice the area moves HSE06's energy of charge +2 by +0.19 eV, +1 by +0.20 eV and 0 by +0.26 eV, so the values aren't converged to better than that.", "HSE06": 2.57, "HISS": 2.7}], "agreement": {"margin": 0.05, "HISS against HSE06": {"on_each_member's_sign": {"agree": 2, "disagree": 0}, "on_each_pair's_order": {"agree": 0, "disagree": 0, "too_close_to_tell": 1}, "mean_difference": 0.105, "mean_absolute_difference_as_percent_of_the_mean_size": 4.1, "mean_absolute_difference_in_changes_between_members_as_percent_of_their_mean_size": null}}}, {"quantity": "the formation energy of charge +1, in eV, with atoms exchanged with their elements and the Fermi level at the valence edge of In₀.₅Ga₀.₅As", "methods_and_checks": ["Plane-wave PAW DFT, with waves that fade out about a cutoff of 510 eV and end at 561, the one k-point (¼, ¼, ¼) and 0.01 eV of Gaussian smearing. The meta-GGA r²SCAN and the screened hybrid HSE06 each relaxed all the atoms, at a fixed lattice. Each cell is a periodic stack of 200 to 350 atoms or so, and a charge's images are corrected for in a model of layered dielectrics. Each charge has the lowest form that a search found near that site with the charge kept at the defect. Where a level lies outside the stack's gap, one of its charges is only metastable, and may lie several eV over a form that gives its carrier to the bands. A layer's band edges are calculated apart, in the same functional on a k-mesh, and lined up by the potential at its inner atoms. They are the bulk material's, and lack a thin layer's confinement, though a monolayer's are those of the lone sheet. A crystal's have r²SCAN's shift from spin–orbit coupling, which nothing else has, and a glass's lie in the tails of its bands. Against 10 measured levels of dangling bonds at Si and SiC under SiO₂, HSE06 was 0.58 eV off on average (28% of the gap). That failed our check, as it did no better between like cases than predicting no change. On Si its +1/0 levels were on average 0.31 eV too low (28%), and its 0/−1 levels 0.13 eV too high (12%). On SiC those of a C adatom over a second-layer C, which may not be the measured centre, were 2.01 eV too high (62%). Against 46 measured levels of main-group defects in bulk crystals, placed in the middle of such stacks' channels, HSE06 gave a value for 43, and was 0.13 eV off on average (7% of the gap). That missed our marks, but beat predicting no change between like cases. Against 24 measured levels of transition metals placed likewise, HSE06 was 0.18 eV off on average (13% of the gap). That passed our check. Against 7 measured valence offsets of heterojunctions, HSE06 was 0.12 eV off on average (23% of their size). That missed our marks, but beat predicting no change between like cases. HSE06's isotropic hyperfine couplings were a median of 22% from 9 measured ones. That missed our marks, but beat predicting no change between like cases."], "members": [{"member": "3.8 Å into the In₀.₅Ga₀.₅As from interface 1, the (001) interface of In₀.₅Ga₀.₅As under InP (at As88, which was bonded to two Ga and two In)", "HSE06": 2.29, "HISS": 2.4, "r²SCAN": 2.27}, {"member": "1.0 Å into the In₀.₅Ga₀.₅As from interface 1, the (001) interface of In₀.₅Ga₀.₅As under InP (at As100, which was bonded to three In and one Ga)", "note": "A cell of twice the area moves HSE06's energy of charge +2 by +0.19 eV, +1 by +0.20 eV and 0 by +0.26 eV, so the values aren't converged to better than that.", "HSE06": 2.27, "HISS": 2.41, "r²SCAN": 2.24}], "agreement": {"margin": 0.05, "all methods": {"on_each_member's_sign": {"agree": 2, "disagree": 0}, "on_each_pair's_order": {"agree": 0, "disagree": 0, "too_close_to_tell": 1}}, "HISS against HSE06": {"on_each_member's_sign": {"agree": 2, "disagree": 0}, "on_each_pair's_order": {"agree": 0, "disagree": 0, "too_close_to_tell": 1}, "mean_difference": 0.125, "mean_absolute_difference_as_percent_of_the_mean_size": 5.5, "mean_absolute_difference_in_changes_between_members_as_percent_of_their_mean_size": null}, "r²SCAN against HSE06": {"on_each_member's_sign": {"agree": 2, "disagree": 0}, "on_each_pair's_order": {"agree": 0, "disagree": 0, "too_close_to_tell": 1}, "mean_difference": -0.025, "mean_absolute_difference_as_percent_of_the_mean_size": 1.1, "mean_absolute_difference_in_changes_between_members_as_percent_of_their_mean_size": null}}}]}